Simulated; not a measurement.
{"formula": "Ba5La3S8", "space_group": "R-3m", "property": "plasma frequency and Fermi velocity", "method": {"name": "r²SCAN+rVV10", "program": "The DFT code and BoltzTraP2 26.3.1", "known_error": "In our tests on 28 metals, its plasma frequencies missed the measured ones by 13% in the median and were mostly too high, most of all in the magnets Fe and FeSn, at 1.7 and 2.6 times the measured."}, "notes": ["BoltzTraP2 interpolated the bands from 344 irreducible k-points. The sums over the Fermi surface are at 300 K, without spin–orbit coupling. The plasma frequency is Drude's, unscreened. All electrons are taken to have one mean free path λ, which isn't calculated. Correlations that make electrons heavier are left out."], "structure": {"cell": {"a": 8.675, "c": 21.542}, "sites": [["Ba", "3a", 0, 0, 0], ["Ba", "3b", 0, 0, 0.5], ["Ba", "9d", 0.5, 0, 0.5], ["La", "9e", 0.5, 0, 0], ["S", "6c", 0, 0, 0.258], ["S", "18h", 0.1603, 0.8397, 0.5896]], "relaxed_in": "r²SCAN+rVV10", "starting_structure": "a calculated one from the Alexandria database"}, "values": {"plasma_frequency_eV": 3.65, "rms_fermi_velocity_1e5_m_per_s": 6.77, "resistivity_times_mean_free_path_1e-16_ohm_m2": 25.7, "lowest_plasma_frequency_eV": 3.63, "highest_plasma_frequency_eV": 3.67, "resistivity_times_mean_free_path_along_best_axis_1e-16_ohm_m2": 25.4, "resistivity_times_mean_free_path_along_worst_axis_1e-16_ohm_m2": 25.9}, "ground_state": {"method": "r²SCAN+rVV10", "program": "dft", "energy_above_hull_meV_per_atom": 33, "magnetic_order": "none"}, "notes_on_the_results": {"notes": ["The plasma frequency is 3.63 eV in the ab plane and 3.67 along c, with a root mean square of 3.65. On their own k-mesh, these sums have 0.32 states per eV and atom at the Fermi level.", "The resistivity times λ is 25.9 × 10⁻¹⁶ Ω m² in the ab plane and 25.4 along c, with a harmonic mean of 25.7."]}, "run_times": {"this_property": ["r²SCAN+rVV10 single point with band energies, 7 runs (16 atoms, 100 k-points): from 10 s (bands at 28 k-points) to 46 s (bands at 320 k-points) on 16 vCPUs (AMD EPYC), summing to 3.7 min.", "BoltzTraP2, band interpolation and Boltzmann transport, 4 runs (16 atoms): from 3 s (6 bands, 28 irreducible k-points) to 4 s (5 bands, 55 irreducible k-points) on 4 vCPUs (AMD EPYC), summing to 13 s.", "Together these used 60 vCPU-minutes."]}}